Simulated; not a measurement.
{"formula": "SrAg6In6", "space_group": "Immm", "property": "Bader charges", "method": {"name": "r²SCAN, with Bader's analysis of the density", "program": "our DFT code", "known_error": "In our tests on over 100 crystals, our DFT code's and VASP's mean charges of an element differed by 0.01 e in the median, and by about 0.3 e at most, in perchlorates, where our DFT code's match a calculation with all the electrons."}, "notes": ["Sites are numbered by element in the order of the structure's list, and are given only where an element's atoms differ by 0.05 e or more.", "A Bader charge is not an oxidation state: in a salt it's usually smaller, and in an alloy it also counts how the atoms share the space.", "Our own script averages the atoms' charges, and gives any maximum of the density on a bond between two like atoms of a non-metal or metalloid to those atoms.", "Electrons between the atoms, as in an electride, count as an atom's unless the density has a maximum there."], "structure": {"cell": {"a": 5.779, "b": 9.762, "c": 9.898}, "sites": [["Sr", "2a", 0, 0, 0], ["Ag", "4h", 0, 0.2699, 0.5], ["Ag", "8k", 0.25, 0.25, 0.25], ["In", "4g", 0, 0.3478, 0], ["In", "4i", 0, 0, 0.3485], ["In", "4j", 0.5, 0, 0.1961]], "relaxed_in": "r²SCAN", "starting_structure": "a calculated one from the Alexandria database"}, "values": {"mean_charges_e": {"Sr": 1.35, "Ag": -0.31, "In": 0.09}, "charges_of_unlike_sites_e": {"In1": 0.04, "In2": 0.13, "In3": 0.1}, "mean_basin_volumes_Å3": {"Sr": 19.8, "Ag": 20.2, "In": 23.0}}, "ground_state": {"method": "r²SCAN", "program": "our DFT code", "energy_above_hull_meV_per_atom": 0, "magnetic_order": "none"}, "run_times": {"this_property": ["Our DFT code, r²SCAN single point with Bader charges (13 atoms, 320 k-points): 15 s on 16 vCPUs (AMD EPYC)."]}}